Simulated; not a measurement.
{"formula": "LaY3", "space_group": "R-3m", "property": "plasma frequency and Fermi velocity", "method": {"name": "r²SCAN", "program": "The DFT code and BoltzTraP2 26.3.1", "known_error": "In our tests on 28 metals, its plasma frequencies missed the measured ones by 13% in the median and were mostly too high, most of all in the magnets Fe and FeSn, at 1.7 and 2.6 times the measured."}, "notes": ["BoltzTraP2 interpolated the bands from 1169 irreducible k-points. The sums over the Fermi surface are at 300 K, without spin–orbit coupling. The plasma frequency is Drude's, unscreened. All electrons are taken to have one mean free path λ, which isn't calculated. Correlations that make electrons heavier are left out.", "These are the figures of the magnetic order that is given, and can change much with that order.", "The remaining notes are on the crystal's structure and ground state.", "r²SCAN can give a metal moments that are too large, or that the real one lacks, and can choose the wrong order."], "structure": {"cell": {"a": 7.38, "c": 26.708}, "sites": [["La", "3a", 0, 0, 0], ["La", "6c", 0, 0, 0.2215], ["Y", "9e", 0.5, 0, 0], ["Y", "18h", 0.1647, 0.8353, 0.5563]], "relaxed_in": "r²SCAN", "starting_structure": "a calculated one from the Alexandria database"}, "values": {"plasma_frequency_eV": 1.65, "rms_fermi_velocity_1e5_m_per_s": 1.92, "resistivity_times_mean_free_path_1e-16_ohm_m2": 38.3, "lowest_plasma_frequency_eV": 1.49, "highest_plasma_frequency_eV": 1.73, "resistivity_times_mean_free_path_along_best_axis_1e-16_ohm_m2": 37.0, "resistivity_times_mean_free_path_along_worst_axis_1e-16_ohm_m2": 41.1}, "ground_state": {"method": "r²SCAN", "program": "dft", "energy_above_hull_meV_per_atom": 23, "magnetic_order": "antiferromagnetic"}, "notes_on_the_results": {"notes": ["The plasma frequency is 1.73 eV in the ab plane and 1.49 along c, with a root mean square of 1.65. On their own k-mesh, these sums have 0.99 states per eV and atom at the Fermi level.", "The resistivity times λ is 37.0 × 10⁻¹⁶ Ω m² in the ab plane and 41.1 along c, with a harmonic mean of 38.3."]}, "run_times": {"this_property": ["r²SCAN single point with band energies, 10 runs (12 atoms, 245 k-points, spin-polarised): from 46 s (bands at 72 k-points) to 3.7 min (bands at 585 k-points) on 16 vCPUs, summing to 23 min.", "BoltzTraP2, band interpolation and Boltzmann transport, 5 runs (12 atoms, 18 bands): from 4 s (28 irreducible k-points) to 14 s (1,169 irreducible k-points) on 4 vCPUs (AMD EPYC), summing to 34 s.", "Together these used 6.2 vCPU-hours."]}}